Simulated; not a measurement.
{"material": "Pb(111) on IrO₂(110) (rutile structure)", "family": "metal films on ceramics with which they would react", "design": {"metal": "Pb(111)", "substrate": "IrO2(110)"}, "interface": "Pb(111) on IrO₂(110) (rutile structure)", "metal_structure": "fcc", "model": "A clean film on a clean face, at 0 K. It is strained to a common cell with at least six of its atoms to a layer, and never to a smaller one or a multiple of that, even where the two lattices match, so it usually meets the face at many different sites. The work of adhesion is the work to part them, or twice the metal's surface energy if that is less. The contact angle follows from it by the Young–Dupré equation.", "method": "r²SCAN+rVV10 with PAW at 450 eV, in the DFT code. The learned potential PET-MAD searched for the face's reconstruction and the film's placing, and DFT relaxed the lowest that it found, with the ceramic's lower half held and the film's outer layers rigid. There is no dipole correction. Each material's crystal and surface energy, and an insulator's band edges, were calculated once beforehand, and aren't among this design's timed runs.", "check_against_measurements": {"summary": "This method failed its check. On 45 pairs that would react, changes in the work of adhesion were 1.3 J/m² from those of liquid drops, mostly read at second hand, where 0.45 was allowed and predicting none gives 0.94. Under half of the large changes had the right sign. The drops' works were divided by 0.78, for temperature. A real drop lies on the products of its reaction, while this film lies on the unreacted crystal. The angle was not scored, and the height and any barrier are unchecked.", "properties": {}}, "known_limit": "The work to part is the strained film's, while the metal's surface energy is the unstrained one. The contact angle, the cap on the work of adhesion and any interface energy therefore mix the two, and may be biased where the strain changes the film's area by over 5%, as it does in this cell. The size of that bias wasn't calculated. There is no Hubbard U, and no spin unless the metal is a magnet, so the oxide's metal ions at the cut face may be poorly described.", "work_of_adhesion_J_per_m2": 0.93, "work_to_part_J_per_m2": 1.81, "work_to_part_before_sides_relax_J_per_m2": 2.25, "work_to_part_by_PET_MAD_J_per_m2": 1.39, "given_back_as_sides_relax_J_per_m2": {"film": 0.17, "ceramic": 0.27}, "contact_angle_degrees": 0, "metal_surface_energy_J_per_m2": 0.47, "ceramic_surface_energy_mean_of_both_faces_J_per_m2": 2.08, "first_layer_above_highest_ceramic_atom_angstrom": 1.63, "first_layer_to_nearest_ceramic_atom": {"Pb–O": {"least_angstrom": 2.23, "mean_angstrom": 2.49, "film_atoms": 7, "film_atoms_near_the_least": 6, "near_means_within_angstrom": 0.35}, "Pb–Ir": {"least_angstrom": 2.74, "mean_angstrom": 3.11, "film_atoms": 7, "film_atoms_near_the_least": 5, "near_means_within_angstrom": 0.35}}, "in_the_top_angstrom_of_a_cell_of_the_bare_face": "1 O", "area_angstrom2": 79.9, "film_principal_strains": [0.0414, 0.0319], "angle_as_laid_between_film_shortest_in_plane_bond_and_face_shortest_repeat_degrees": 29.8, "k_mesh": [4, 2, 1], "crystals": ["IrO₂ is indexed in P42/mnm, with a = 4.473 Å, c = 3.159 Å, as DFT relaxed it. It started from the Crystallography Open Database's entry 2101854, which PET-MAD relaxed first."], "structure_relaxed_by_PET_MAD": {"cell_angstrom": [[0.0, -6.318, 0.0], [12.652, -3.159, 0.0], [0.0, 0.0, 30.104]], "elements": ["O", "O", "O", "O", "O", "O", "O", "O", "O", "O", "O", "O", "Ir", "Ir", "Ir", "Ir", "Ir", "Ir", "Ir", "Ir", "O", "O", "O", "O", "O", "O", "O", "O", "O", "O", "O", "O", "O", "O", "O", "O", "Ir", "Ir", "Ir", "Ir", "Ir", "Ir", "Ir", "Ir", "O", "O", "O", "O", "O", "O", "O", "O", "O", "O", "O", "O", "O", "O", "O", "O", "Ir", "Ir", "Ir", "Ir", "Ir", "Ir", "Ir", "Ir", "O", "O", "O", "O", "Pb", "Pb", "Pb", "Pb", "Pb", "Pb", "Pb", "Pb", "Pb", "Pb", "Pb", "Pb", "Pb", "Pb", "Pb", "Pb", "Pb", "Pb", "Pb", "Pb", "Pb", "Pb", "Pb", "Pb", "Pb", "Pb", "Pb", "Pb"], "positions_angstrom": [[3.166, -6.317, 5.5], [3.166, -3.158, 5.5], [9.492, -6.317, 5.5], [9.492, -3.158, 5.5], [1.216, -4.738, 6.649], [1.216, -1.579, 6.649], [7.542, -4.738, 6.649], [7.542, -7.897, 6.649], [5.125, -4.738, 6.635], [5.125, -1.579, 6.635], [11.451, -4.738, 6.635], [11.451, -7.897, 6.635], [6.334, -6.318, 6.73], [6.334, -3.158, 6.73], [0.008, -3.158, 6.73], [0.008, -6.318, 6.73], [3.17, -4.738, 6.664], [3.17, -1.579, 6.664], [9.496, -4.738, 6.664], [9.496, -7.897, 6.664], [3.17, -6.318, 7.898], [3.17, -3.159, 7.898], [9.496, -6.318, 7.898], [9.496, -3.159, 7.898], [6.288, -6.318, 8.64], [6.288, -3.159, 8.64], [12.614, -6.318, 8.64], [12.614, -3.159, 8.64], [4.373, -4.739, 9.856], [4.373, -1.58, 9.856], [10.699, -4.739, 9.856], [10.699, -7.898, 9.856], [1.953, -4.739, 9.856], [1.953, -1.58, 9.856], [8.279, -4.739, 9.856], [8.279, -7.898, 9.856], [3.163, -6.318, 9.856], [3.163, -3.159, 9.856], [9.489, -6.318, 9.856], [9.489, -3.159, 9.856], [6.326, -4.739, 9.856], [6.326, -1.58, 9.856], [0.0, -1.58, 9.856], [0.0, -4.739, 9.856], [6.331, -6.318, 11.085], [6.332, -3.158, 11.097], [-0.001, -3.16, 11.074], [0.017, -6.318, 11.074], [3.176, -6.32, 11.811], [3.158, -3.161, 11.816], [9.474, -6.32, 11.811], [9.495, -3.161, 11.816], [1.2, -4.759, 13.136], [1.2, -1.563, 13.136], [7.538, -4.751, 13.166], [7.537, -7.889, 13.165], [5.112, -4.751, 13.17], [5.112, -1.572, 13.169], [11.449, -4.759, 13.136], [11.449, -7.882, 13.137], [6.324, -6.318, 13.166], [6.325, -3.16, 13.241], [12.658, -6.319, 13.152], [12.644, -3.16, 13.148], [3.154, -4.751, 13.052], [3.154, -1.572, 13.051], [9.497, -4.751, 13.052], [9.496, -7.89, 13.051], [3.188, -6.32, 14.315], [3.075, -3.164, 14.342], [9.454, -6.32, 14.315], [9.574, -3.166, 14.343], [15.039, -9.527, 16.408], [13.658, -12.634, 15.746], [11.648, -9.482, 15.744], [18.996, -9.506, 15.901], [17.421, -12.64, 15.861], [22.938, -15.867, 16.393], [20.524, -12.626, 15.856], [15.475, -11.653, 18.968], [13.304, -8.098, 18.931], [11.93, -11.254, 18.943], [18.946, -11.468, 18.95], [17.18, -14.729, 18.72], [22.421, -11.64, 18.975], [20.751, -14.732, 18.687], [15.318, -13.564, 21.744], [13.51, -10.405, 21.744], [11.703, -7.246, 21.744], [18.933, -13.564, 21.744], [17.125, -10.405, 21.744], [22.548, -13.564, 21.744], [20.74, -10.405, 21.744], [15.318, -9.352, 24.604], [13.51, -12.511, 24.604], [11.703, -9.352, 24.604], [18.933, -9.352, 24.604], [17.125, -12.511, 24.604], [22.548, -15.67, 24.604], [20.74, -12.511, 24.604]]}, "structure_relaxed_by_DFT": {"cell_angstrom": [[0.0, -6.318, 0.0], [12.652, -3.159, 0.0], [0.0, 0.0, 30.104]], "elements": ["O", "O", "O", "O", "O", "O", "O", "O", "O", "O", "O", "O", "Ir", "Ir", "Ir", "Ir", "Ir", "Ir", "Ir", "Ir", "O", "O", "O", "O", "O", "O", "O", "O", "O", "O", "O", "O", "O", "O", "O", "O", "Ir", "Ir", "Ir", "Ir", "Ir", "Ir", "Ir", "Ir", "O", "O", "O", "O", "O", "O", "O", "O", "O", "O", "O", "O", "O", "O", "O", "O", "Ir", "Ir", "Ir", "Ir", "Ir", "Ir", "Ir", "Ir", "O", "O", "O", "O", "Pb", "Pb", "Pb", "Pb", "Pb", "Pb", "Pb", "Pb", "Pb", "Pb", "Pb", "Pb", "Pb", "Pb", "Pb", "Pb", "Pb", "Pb", "Pb", "Pb", "Pb", "Pb", "Pb", "Pb", "Pb", "Pb", "Pb", "Pb"], "positions_angstrom": [[3.166, -6.317, 5.5], [3.166, -3.158, 5.5], [9.492, -6.317, 5.5], [9.492, -3.158, 5.5], [1.216, -4.738, 6.649], [1.216, -1.579, 6.649], [7.542, -4.738, 6.649], [7.542, -7.897, 6.649], [5.125, -4.738, 6.635], [5.125, -1.579, 6.635], [11.451, -4.738, 6.635], [11.451, -7.897, 6.635], [6.334, -6.318, 6.73], [6.334, -3.158, 6.73], [0.008, -3.158, 6.73], [0.008, -6.318, 6.73], [3.17, -4.738, 6.664], [3.17, -1.579, 6.664], [9.496, -4.738, 6.664], [9.496, -7.897, 6.664], [3.17, -6.318, 7.898], [3.17, -3.159, 7.898], [9.496, -6.318, 7.898], [9.496, -3.159, 7.898], [6.288, -6.318, 8.64], [6.288, -3.159, 8.64], [12.614, -6.318, 8.64], [12.614, -3.159, 8.64], [4.373, -4.739, 9.856], [4.373, -1.58, 9.856], [10.699, -4.739, 9.856], [10.699, -7.898, 9.856], [1.953, -4.739, 9.856], [1.953, -1.58, 9.856], [8.279, -4.739, 9.856], [8.279, -7.898, 9.856], [3.163, -6.318, 9.856], [3.163, -3.159, 9.856], [9.489, -6.318, 9.856], [9.489, -3.159, 9.856], [6.326, -4.739, 9.856], [6.326, -1.58, 9.856], [0.0, -1.58, 9.856], [0.0, -4.739, 9.856], [6.337, -6.317, 11.069], [6.338, -3.158, 11.089], [-0.014, -3.159, 11.066], [0.034, -6.318, 11.066], [3.187, -6.32, 11.801], [3.149, -3.159, 11.807], [9.465, -6.32, 11.802], [9.499, -3.159, 11.808], [1.22, -4.758, 13.086], [1.219, -1.564, 13.083], [7.548, -4.733, 13.102], [7.547, -7.893, 13.111], [5.103, -4.732, 13.091], [5.106, -1.575, 13.103], [11.432, -4.757, 13.082], [11.434, -7.881, 13.077], [6.325, -6.31, 13.12], [6.326, -3.154, 13.16], [12.659, -6.319, 13.103], [12.645, -3.16, 13.105], [3.16, -4.745, 13.011], [3.16, -1.573, 13.012], [9.492, -4.745, 13.013], [9.493, -7.891, 13.013], [3.235, -6.315, 14.245], [3.076, -3.169, 14.286], [9.424, -6.314, 14.247], [9.577, -3.171, 14.287], [14.949, -9.59, 16.264], [13.627, -12.599, 15.715], [11.682, -9.439, 15.711], [18.953, -9.436, 15.859], [17.421, -12.57, 15.786], [22.993, -15.951, 16.276], [20.546, -12.52, 15.795], [15.482, -11.65, 18.861], [13.259, -7.984, 18.704], [11.956, -11.13, 18.672], [18.916, -11.543, 18.84], [17.172, -14.708, 18.489], [22.332, -11.661, 18.88], [20.711, -14.717, 18.43], [15.336, -13.562, 21.514], [13.529, -10.403, 21.514], [11.721, -7.244, 21.514], [18.951, -13.562, 21.514], [17.144, -10.403, 21.514], [22.566, -13.562, 21.514], [20.758, -10.403, 21.514], [15.336, -9.35, 24.374], [13.529, -12.509, 24.374], [11.721, -9.35, 24.374], [18.951, -9.35, 24.374], [17.144, -12.509, 24.374], [22.566, -15.668, 24.374], [20.758, -12.509, 24.374]]}, "work_of_adhesion_is_capped": "The calculated work to part is larger than the metal's own work of cohesion, so the work of adhesion is the latter. The work to part is the interface's, and a margin of under about 0.1 J/m² doesn't settle which would break first.", "notes_on_the_results": {"warnings": ["By PET-MAD's energies of known phases, these two would react, by 0.44 eV an atom. This is their contact before any new phase has grown."]}, "run_times": ["search of a film's placings with PET-MAD (100 atoms): 57 s on 16 vCPUs (AMD EPYC).", "r²SCAN+rVV10 relaxation of a slab, 5 runs (28 to 100 atoms): 32 to 438 s each on 16 vCPUs (AMD EPYC, Intel Xeon)."]}